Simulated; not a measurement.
{"material": "amorphous SiO₂/largely crystalline HfO₂ with an oxide layer of 75% Ga and 25% Nb", "family": "dipole layers between amorphous silica and largely crystalline hafnia", "design": {"dopant": "Nb", "codopant": "Ga", "share": 75}, "added_cations_1e14_per_cm2": {"Ga": 5.44, "Nb": 1.81}, "method": "Learned potentials made this structure. NEP89 quenched the two films, and PET-MAD relaxed them, and then, with every mass set to 25 u, melted the middle of the stack at 5000 K, held it at 3200 K for 4.5 ps, cooled it to 1400 K in 9 ps and then to 100 K, and relaxed it. r²SCAN at 500 eV (PAW, Γ point, dipole correction) then relaxed it for up to 12 steps, towards 0.12 eV/Å. Atoms tagged 0 stayed where the potentials put them, and those tagged 2 moved as one body. The undoped stacks' and crystalline oxides' values were calculated beforehand in the DFT code, with the same PAW files. A threshold shift is the vacuum step of a blank, which is the same stack with a layer of HfO₂, less this stack's.", "check_against_measurements": "This method missed its check: for six elements, differences between mean shifts were 0.32 V off, where 0.25 was allowed and predicting no change gives 0.44. That supports a large change's direction, and not its size. The other quantities are unchecked. No measured shift was compared for Ga. No measured shift was compared for Nb.", "limits": "There is no silicon channel, gate metal or fixed charge, and the layer was put at the interface by hand. The potentials have no explicit long-range electrostatics. PET-MAD's energies favour large dipoles more than r²SCAN's do, so it probably exaggerates differences between layers. The slab's free faces can set its gap. The melt's height is fixed by an assumed volume for each oxide, which the added thickness mostly repeats.", "note": "This is one small glass. Its step scatters from glass to glass by 0.6 to 1.2 V, depending on the layer, so only the mean of many is a prediction. A state's shares are as the DFT code divides it among the atoms, and another division would give other shares.", "zero_of_the_shifts": "The blank only adds HfO₂ to HfO₂, which should shift nothing, yet its vacuum step lies 0.26 ± 0.05 V from that of the stack with no layer, for an unknown cause. So the zero of these shifts is unsure by about that much, and those from the blank were mostly more negative than the measured ones.", "threshold_shift_of_all_cells_V": {"mean": 0.107, "standard_error": 0.062, "cells": 126, "mean_from_the_stack_with_no_layer": 0.369}, "r2SCAN": {"vacuum_step_hafnia_less_silica_eV": -2.703, "slab_gap_eV": 2.468, "highest_filled_state_shares": {"Si": 0.02, "O": 0.95, "Hf": 0.0, "Ga": 0.02, "Nb": 0.0}, "lowest_empty_state_shares": {"Si": 0.0, "O": 0.33, "Hf": 0.05, "Ga": 0.03, "Nb": 0.6}, "threshold_shift_V": 0.925, "largest_force_left_eV_per_angstrom": 0.099, "dopants": {"Ga": {"effective_coordination_number": 3.94, "oxygen_bond_angstrom": 1.852, "share_of_its_oxygens_on_Si": 0.48, "share_of_its_oxygens_on_Hf": 0.48}, "Nb": {"effective_coordination_number": 4.58, "oxygen_bond_angstrom": 1.923, "share_of_its_oxygens_on_Si": 0.3, "share_of_its_oxygens_on_Hf": 0.5}}, "Si_O_Si_bridges": 40, "oxygens_on_one_Si": 16, "O_O_bonds": 0}, "structure_from_the_learned_potentials": {"cell_angstrom": [10.5, 10.5, 29.0], "elements": "Si O O Si O O O O O O O O O O Si O O O O Si O Si O Si O O O Si O O Si O Si Si O O O O O Si O O Si Si Si Si Si O O O O O O Si Si O O O Si Si Si Si O O O O O O Si Si O O O O O Hf O O Hf Hf O O O Hf Hf O Hf O Hf O O Hf O O O O O O O O O O Hf Hf O Hf O Hf Hf Hf O O Hf O O O O O O O O Hf O O O O O O Hf O O Hf O Hf Hf O Hf O Hf Hf Hf O O O Ga O O Ga O Nb O Ga O O O O O O Ga O O Nb O Ga O Ga", "tags": "0110000011001011011111110101001001100110111010111110011011000011000001101222211212122212221112222212212111211111211122111211212112221111222121221111111111111111111111", "positions_angstrom": [[5.218, 5.362, 8.061], [1.286, 5.97, 12.158], [10.215, 2.272, 9.311], [4.324, 3.213, 6.172], [1.137, 1.319, 5.988], [6.629, 0.207, 6.19], [0.399, 10.289, 8.142], [4.559, 6.758, 7.502], [1.152, 4.342, 10.064], [3.618, 1.281, 12.557], [2.836, 3.386, 5.53], [2.194, 7.564, 6.718], [0.687, 8.674, 10.277], [7.838, 1.337, 8.308], [1.245, 2.869, 9.397], [7.714, 6.675, 9.022], [4.456, 1.588, 6.301], [7.583, 7.952, 11.366], [6.022, 8.582, 9.456], [8.65, 1.22, 12.182], [5.3, 5.397, 9.695], [4.705, 9.539, 9.387], [4.211, 10.074, 10.785], [6.601, 5.902, 13.744], [0.028, 6.51, 5.57], [7.542, 0.043, 12.483], [10.154, 7.907, 7.723], [0.285, 5.12, 11.2], [5.563, 3.87, 5.296], [4.366, 4.037, 7.595], [3.26, 2.604, 11.694], [4.326, 9.26, 6.35], [7.028, 4.199, 5.998], [8.768, 5.439, 9.034], [5.777, 10.446, 14.89], [3.38, 8.829, 8.714], [7.637, 2.713, 6.206], [4.393, 9.128, 13.145], [4.64, 3.391, 11.247], [1.472, 2.885, 6.267], [3.897, 5.798, 11.996], [8.756, 9.13, 9.377], [7.052, 10.383, 15.801], [0.607, 7.782, 6.4], [2.609, 5.308, 12.883], [0.201, 0.11, 6.521], [7.542, 8.117, 9.735], [6.416, 5.315, 12.213], [2.486, 3.676, 12.663], [7.0, 8.981, 16.605], [2.038, 9.707, 12.549], [1.792, 2.91, 7.858], [9.182, 0.542, 6.209], [5.085, 4.964, 11.259], [8.58, 2.364, 9.4], [9.522, 5.233, 7.619], [8.153, 3.942, 9.296], [2.333, 2.149, 10.395], [10.381, 8.952, 8.955], [7.81, 1.194, 6.706], [5.103, 0.162, 6.742], [3.623, 8.076, 7.289], [9.728, 5.927, 10.267], [8.081, 1.984, 10.893], [5.194, 0.178, 8.35], [0.514, 9.245, 5.686], [6.644, 5.122, 7.293], [0.252, 3.848, 5.794], [9.777, 5.136, 6.032], [3.534, 10.156, 12.255], [6.931, 4.871, 17.277], [8.309, 4.967, 5.31], [1.834, 4.311, 18.094], [5.448, 8.412, 21.879], [5.449, 5.693, 21.695], [1.951, 6.948, 23.276], [1.95, 5.694, 21.695], [0.183, 1.691, 19.944], [0.17, 8.258, 18.41], [5.446, 1.692, 23.268], [7.143, 9.825, 20.079], [3.696, 0.399, 23.633], [3.268, 10.044, 16.133], [7.197, 9.53, 22.165], [0.198, 4.285, 22.182], [1.945, 3.167, 21.886], [5.358, 0.951, 19.639], [7.194, 2.84, 23.702], [8.944, 1.692, 23.271], [8.947, 3.171, 21.89], [2.672, 5.678, 14.452], [0.27, 3.022, 18.505], [9.097, 4.103, 18.177], [7.196, 8.094, 23.698], [1.941, 0.444, 21.681], [8.951, 5.699, 21.701], [8.944, 0.445, 21.682], [1.949, 8.414, 21.878], [0.089, 6.932, 19.851], [0.195, 2.839, 23.704], [5.446, 0.442, 21.681], [9.718, 8.526, 12.985], [3.697, 4.282, 22.175], [9.384, 1.51, 15.52], [0.252, 4.441, 20.059], [5.643, 5.515, 19.009], [3.699, 8.096, 23.697], [1.914, 5.721, 19.588], [7.408, 2.902, 17.888], [8.936, 5.669, 19.532], [8.93, 9.304, 18.315], [3.777, 4.837, 19.894], [5.448, 6.946, 23.277], [0.746, 1.195, 15.282], [3.557, 9.778, 19.973], [2.183, 7.252, 18.338], [7.194, 0.398, 23.638], [3.701, 5.651, 23.65], [3.532, 1.899, 19.557], [9.414, 1.631, 17.688], [7.353, 1.69, 19.489], [3.698, 9.531, 22.161], [7.198, 4.454, 19.979], [1.81, 1.788, 17.844], [7.198, 5.651, 23.655], [5.039, 7.453, 18.654], [8.948, 8.417, 21.887], [0.222, 9.662, 20.055], [9.004, 0.416, 19.555], [5.448, 3.166, 21.883], [0.206, 5.652, 23.658], [1.944, 1.692, 23.269], [9.508, 6.562, 17.469], [1.921, 0.492, 19.58], [6.801, 8.628, 18.498], [10.095, 0.62, 11.944], [0.199, 9.533, 22.163], [0.193, 0.398, 23.638], [8.95, 6.949, 23.283], [3.568, 8.761, 17.84], [7.197, 4.285, 22.18], [5.474, 5.357, 14.701], [3.695, 2.84, 23.698], [0.202, 8.095, 23.697], [4.048, 5.924, 15.633], [9.429, 3.682, 15.613], [4.159, 7.743, 16.075], [4.442, 9.213, 14.913], [3.568, 2.498, 16.235], [3.538, 3.24, 17.891], [5.429, 2.865, 18.422], [2.32, 1.074, 16.104], [9.937, 4.153, 12.182], [7.358, 6.869, 19.299], [7.259, 1.42, 16.466], [6.815, 7.524, 13.897], [8.069, 5.38, 14.39], [4.244, 5.007, 17.32], [0.434, 9.504, 11.876], [8.66, 2.167, 13.581], [8.499, 10.264, 15.008], [7.933, 8.782, 12.974], [5.263, 10.116, 18.182], [8.584, 5.293, 16.406], [1.651, 9.662, 18.022], [9.128, 3.992, 13.738]]}, "structure_after_r2SCAN": {"cell_angstrom": [10.5, 10.5, 29.0], "elements": "Si O O Si O O O O O O O O O O Si O O O O Si O Si O Si O O O Si O O Si O Si Si O O O O O Si O O Si Si Si Si Si O O O O O O Si Si O O O Si Si Si Si O O O O O O Si Si O O O O O Hf O O Hf Hf O O O Hf Hf O Hf O Hf O O Hf O O O O O O O O O O Hf Hf O Hf O Hf Hf Hf O O Hf O O O O O O O O Hf O O O O O O Hf O O Hf O Hf Hf O Hf O Hf Hf Hf O O O Ga O O Ga O Nb O Ga O O O O O O Ga O O Nb O Ga O Ga", "tags": "0110000011001011011111110101001001100110111010111110011011000011000001101222211212122212221112222212212111211111211122111211212112221111222121221111111111111111111111", "positions_angstrom": [[5.218, 5.362, 8.061], [1.267, 5.854, 12.158], [10.198, 2.275, 9.303], [4.324, 3.213, 6.172], [1.137, 1.319, 5.988], [6.629, 0.207, 6.19], [0.399, 10.289, 8.142], [4.559, 6.758, 7.502], [1.212, 4.306, 10.03], [3.598, 1.172, 12.585], [2.836, 3.386, 5.53], [2.194, 7.564, 6.718], [0.735, 8.566, 10.222], [7.838, 1.337, 8.308], [1.241, 2.821, 9.38], [7.721, 6.671, 8.967], [4.456, 1.588, 6.301], [7.586, 7.754, 11.325], [6.03, 8.597, 9.494], [8.597, 0.988, 12.003], [5.289, 5.352, 9.686], [4.705, 9.537, 9.372], [4.16, 10.138, 10.724], [6.623, 5.642, 13.619], [0.028, 6.51, 5.57], [7.517, -0.208, 12.262], [10.154, 7.907, 7.723], [0.29, 5.027, 11.149], [5.563, 3.87, 5.296], [4.366, 4.037, 7.595], [3.234, 2.458, 11.657], [4.326, 9.26, 6.35], [7.028, 4.199, 5.998], [8.751, 5.42, 9.017], [5.872, 10.014, 14.604], [3.38, 8.829, 8.714], [7.637, 2.713, 6.206], [4.325, 8.876, 12.911], [4.596, 3.246, 11.167], [1.472, 2.885, 6.267], [3.9, 5.636, 11.987], [8.766, 9.111, 9.423], [7.091, 10.019, 15.588], [0.607, 7.782, 6.4], [2.586, 5.144, 12.829], [0.201, 0.11, 6.521], [7.543, 8.084, 9.725], [6.436, 5.076, 12.096], [2.452, 3.527, 12.614], [7.082, 8.601, 16.363], [1.994, 9.673, 12.552], [1.792, 2.91, 7.858], [9.182, 0.542, 6.209], [5.062, 4.808, 11.197], [8.569, 2.363, 9.373], [9.522, 5.233, 7.619], [8.125, 3.932, 9.292], [2.28, 2.029, 10.379], [10.381, 8.952, 8.955], [7.81, 1.194, 6.706], [5.103, 0.162, 6.742], [3.623, 8.076, 7.289], [9.717, 5.859, 10.268], [8.037, 1.915, 10.834], [5.194, 0.178, 8.35], [0.514, 9.245, 5.686], [6.644, 5.122, 7.293], [0.252, 3.848, 5.794], [9.777, 5.136, 6.032], [3.496, 10.06, 12.191], [6.979, 4.495, 17.105], [8.309, 4.967, 5.31], [1.883, 3.857, 17.816], [5.495, 7.919, 21.589], [5.496, 5.2, 21.404], [1.998, 6.455, 22.986], [1.997, 5.201, 21.404], [0.243, 1.221, 19.667], [0.23, 7.794, 18.138], [5.493, 1.199, 22.978], [7.193, 9.364, 19.799], [3.743, -0.094, 23.342], [3.355, 9.664, 15.898], [7.244, 9.037, 21.874], [0.245, 3.792, 21.892], [1.992, 2.674, 21.596], [5.434, 0.501, 19.36], [7.242, 2.346, 23.412], [8.992, 1.199, 22.98], [8.995, 2.678, 21.599], [2.663, 5.461, 14.41], [0.327, 2.566, 18.234], [9.161, 3.662, 17.954], [7.244, 7.601, 23.408], [1.988, -0.049, 21.391], [8.999, 5.205, 21.41], [8.992, -0.048, 21.391], [1.997, 7.921, 21.588], [0.151, 6.462, 19.582], [0.242, 2.346, 23.413], [5.493, -0.052, 21.39], [9.718, 8.316, 12.893], [3.745, 3.789, 21.884], [9.418, 1.173, 15.272], [0.319, 3.97, 19.787], [5.682, 5.094, 18.807], [3.746, 7.603, 23.407], [1.965, 5.257, 19.302], [7.456, 2.508, 17.677], [8.983, 5.23, 19.259], [8.993, 8.854, 18.057], [3.812, 4.349, 19.654], [5.496, 6.453, 22.987], [0.776, 0.887, 15.033], [3.583, 9.281, 19.685], [2.245, 6.801, 18.078], [7.242, -0.095, 23.347], [3.748, 5.158, 23.359], [3.585, 1.422, 19.283], [9.454, 1.197, 17.428], [7.42, 1.236, 19.234], [3.746, 9.038, 21.87], [7.248, 3.966, 19.708], [1.875, 1.336, 17.564], [7.246, 5.158, 23.364], [5.097, 7.009, 18.398], [8.996, 7.924, 21.596], [0.282, 9.186, 19.774], [9.064, -0.034, 19.264], [5.495, 2.673, 21.593], [0.253, 5.158, 23.368], [1.992, 1.199, 22.979], [9.508, 6.155, 17.244], [1.97, 0.024, 19.286], [6.865, 8.166, 18.232], [10.059, 0.434, 11.783], [0.247, 9.039, 21.872], [0.24, -0.096, 23.348], [8.998, 6.456, 22.993], [3.62, 8.335, 17.584], [7.244, 3.792, 21.89], [5.543, 4.994, 14.571], [3.743, 2.347, 23.408], [0.25, 7.602, 23.406], [4.113, 5.541, 15.492], [9.404, 3.324, 15.425], [4.278, 7.369, 15.863], [4.508, 8.809, 14.663], [3.628, 2.088, 15.959], [3.594, 2.776, 17.626], [5.479, 2.391, 18.155], [2.372, 0.666, 15.785], [9.98, 3.965, 12.066], [7.4, 6.432, 19.125], [7.278, 1.037, 16.241], [6.771, 7.257, 13.79], [8.111, 5.124, 14.238], [4.298, 4.574, 17.134], [0.428, 9.333, 11.83], [8.609, 1.889, 13.429], [8.527, 9.921, 14.763], [7.932, 8.58, 12.934], [5.33, 9.671, 17.923], [8.583, 4.932, 16.164], [1.684, 9.212, 17.725], [9.105, 3.688, 13.551]]}, "run_times": ["melt and quench of 2 cells with the learned potential PET-MAD, 64 runs (166 atoms): 2,062 to 4,913 s each on 4 vCPUs (AMD EPYC, Intel Xeon).", "r²SCAN relaxation, 128 runs (166 atoms): 105 to 1,262 s each on 16 vCPUs (AMD EPYC, Intel Xeon).", "HSE06 single point, 4 runs (166 atoms): 441 to 734 s each on 16 vCPUs (AMD EPYC)."]}